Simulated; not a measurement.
{"material": "HfO2 with Ti on 6.25% of the cation sites, as a (111) film at +3% biaxial strain", "series": ["Fluorite oxides with 2 Ti on cation sites, in a cell of 32 formula units, as a (111) film at +3% strain: the host changes", "HfO2 with 2 X on cation sites, in a cell of 32 formula units, as a (111) film at +3% strain: the element X changes", "HfO2 with 2 Ti on cation sites, in a cell of 32 formula units, as a (111) film: the strain changes"], "method": "Plane-wave PAW DFT in our DFT code, with static nuclei, in a neutral periodic cell of 32 formula units, Hf30Ti2O64. Structures were searched with the learned potential PET-MAD, which also proposed the steps, and relaxed on r²SCAN+rVV10's forces at the k-point (¼, ¼, ¼). Values in r²SCAN, PBEsol and LDA are each relaxed again in that functional, on its own lattice, and HSE06's are single points on the r²SCAN+rVV10 structures. Energies, gaps and charges are taken on four k-points that include Γ, after a search for lower electronic states, which also tries spin in the main method, and in the others if the gap is narrow. A gap is between the last filled and the first empty level there, a defect's included. The smooth cutoff is centred at 570 eV, or 510 eV in HSE06. The film is a bulk cell with no surfaces, whose plane is held at this strain from the same composition's stress-free polar phase (positive is tensile). It can stretch and shear out of that plane. The polar phase's long axis is a, its polar and spacer layers alternate along b, and its polar axis is c. Space groups are those of the pure oxides. The starting state was tested for a plateau by relaxing its atoms further, towards 0.001 eV/Å, and then its cell if they moved, and any fall of over 0.5 meV per formula unit was kept. The reversed states and any minimum on a route weren't tested so. The cations are in one fixed quasi-random arrangement. Coordinations are Hoppe's effective ones, with their weighted bond lengths. The dopants' and vacancies' sites aren't searched again in the reversed state, so it can differ in energy. Uniform reversal is a climbing elastic band on which the rows of anions along c are held in step, as is the ions' net shift along a and b. The atoms are otherwise free. A barrier is its top over the starting state. That top wasn't tested for a second unstable direction, so a lower way may lie beside it. The polarisation is half the charge that a reversal moves along c, by Berry phases. Those phases, and the images' and the reversed state's energies, are at (¼, ¼, ¼). The steepest slope is the field along c at which the band's own path would run downhill throughout. Nothing is relaxed in a field, so it only estimates the intrinsic coercive field. Real films switch by nuclei and moving walls, at lower fields. The free path holds no atoms, and its barrier depends on the cell's size. It was searched with PET-MAD, on which its way between the saddles rests. The other methods have only the saddle that is highest in the main one.", "known_errors": ["The checks against measurements give mean differences, for r²SCAN+rVV10 unless another method is named. Our marks were set beforehand. A value's is in brackets, and changes between compositions or stresses have to be within 50% of their size, with 80% going the right way.", "The polarisation by the tetragonal route, against spontaneous ones inferred from Y-doped HfO2 films: 12% off on 3 values (mark 20%). This met our marks.", "That polarisation, against √3 times the remanent one of (111) HfO2 films with Ce, Y or Zr: 2.1 times as large on 5 values (mark 20%); the changes are 46% off; 2 of 2 go the right way. This missed our marks. A remanent value counts only the part of a film that is polar and switches.", "The steepest slope of a uniform reversal's energy against its polarisation, on the route where it's least, against the coercive fields along c of (111) HfO2 films with Ce, Y or Zr: 7.7 times as large on 5 values (mark 50%). This missed our marks. Films switch by nuclei and moving walls.", "Barriers have no measured values. Other dopants weren't checked, nor the effects of vacancies or strain.", "VASP's r²SCAN+rVV10 differs by 4% on 22 barriers (of 74 meV per formula unit on average).", "In undoped crystals, on 24 barriers (of 106 meV per formula unit on average), the differences from the RPA are 5% for r²SCAN+rVV10, 7% for r²SCAN, 5% for PBEsol, 9% for LDA and 12% for HSE06.", "The free path is searched twice, the second time harder, and the lower sound one is kept. ", "Our DFT code warns that the Berry phases' mesh is coarse, but 2×2×4 k-points changed 15 polarisations by 0.3% at most.", "Another quasi-random arrangement of the dopants changed 48 uniform barriers by 11% on average, and 37 meV per formula unit at most."], "doubts": ["Some of these results are doubtful; see the notes after them."], "starting_state": {"r²SCAN+rVV10": {"a_b_c_A": [5.317, 5.06, 5.072], "angles_deg": [92.3, 91.9, 91.7], "volume_per_cation_site_A3": 34.05, "by_element": {"Ti": {"coordination": 5.5, "bond_A": 1.979, "bader_charge_e": 2.36}, "Hf": {"coordination": 6.4, "bond_A": 2.13, "bader_charge_e": 2.73}, "O": {"coordination": 3.2, "bond_A": 2.12, "bader_charge_e": -1.36}}, "mean_anion_shifts_from_fluorite_A": {"tetragonal_along_a": 0.391, "polar_along_c": 0.216, "antipolar_along_c": 0.257}, "mean_stress_in_the_plane_GPa": 7.4}, "gap_eV": {"r²SCAN+rVV10": 3.41, "HSE06": 4.71}}, "uniform_reversal": {"by the tetragonal structure": {"motion": "The threefold oxygens go back through their fluorite sites, and the same layers end polar.", "barrier_meV_per_formula_unit": {"r²SCAN+rVV10": 45.8, "LDA": 43.0, "HSE06": 47.7}, "polarisation_uC_per_cm2": {"r²SCAN+rVV10": 41.2, "LDA": 47.0}, "steepest_slope_as_a_field_there_and_back_MV_per_cm": {"r²SCAN+rVV10": [14.6, 8.9], "LDA": [14.0, 9.6]}, "reversed_state's_energy_meV_per_formula_unit": {"r²SCAN+rVV10": 9.7, "LDA": 7.3}, "r²SCAN+rVV10": {"band": "It began as a straight one by the undistorted tetragonal structure, since a band by way of the relaxed tetragonal minimum was higher.", "polarisation_normal_to_the_film_uC_per_cm2": 23.3, "anions'_mean_travel_against_the_cations_A": 0.457, "effective_charge_of_an_anion_over_that_travel_e": -1.92, "images": {"charge_switched_uC_per_cm2": [0.0, 7.0, 16.3, 27.8, 36.8, 40.6, 40.3, 44.5, 51.2, 59.9, 68.5, 75.9, 82.4], "energy_meV_per_formula_unit": [0.0, 6.5, 19.1, 27.0, 31.5, 30.9, 36.7, 43.1, 45.8, 41.5, 28.3, 15.0, 9.7], "largest_force_left_eV_per_A": 0.05}}, "top": {"r²SCAN+rVV10": {"a_b_c_A": [5.244, 5.091, 5.07], "angles_deg": [91.9, 92.8, 92.2], "volume_per_cation_site_A3": 33.75, "by_element": {"Ti": {"coordination": 4.8, "bond_A": 1.941, "bader_charge_e": 2.34}, "Hf": {"coordination": 6.1, "bond_A": 2.117, "bader_charge_e": 2.73}, "O": {"coordination": 3.0, "bond_A": 2.106, "bader_charge_e": -1.35}}, "mean_anion_shifts_from_fluorite_A": {"tetragonal_along_a": 0.34, "polar_along_c": -0.064, "antipolar_along_c": -0.079}, "mean_stress_in_the_plane_GPa": 3.6}, "gap_eV": {"r²SCAN+rVV10": 3.49, "HSE06": 4.78}}}, "with the layers changing roles": {"motion": "The spacer layers turn polar as the polar ones turn into spacers. Halfway is the Pbcn structure, or the tetragonal one where the antipolar shift vanishes.", "barrier_meV_per_formula_unit": {"r²SCAN+rVV10": 26.3, "HSE06": 3.9}, "HSE06_along_the_band": {"about": "The r²SCAN+rVV10 top is image 8, where the start is 0. HSE06 was run on each inner image whose r²SCAN+rVV10 energy over the start is positive and exceeds 80% of HSE06's at that top, and its highest counts as its top. Its own path wasn't relaxed.", "energy_by_image_meV_per_formula_unit": {"1": -0.1, "2": 3.9, "3": -0.4, "4": -8.8, "5": -21.8, "6": -31.4, "7": -18.9, "8": 0.1, "9": 3.7, "10": 3.4, "11": -0.4}}, "polarisation_uC_per_cm2": {"r²SCAN+rVV10": 38.9, "LDA": 45.3}, "steepest_slope_as_a_field_there_and_back_MV_per_cm": {"r²SCAN+rVV10": [8.0, 8.3], "LDA": [13.3, 13.5]}, "reversed_state's_energy_meV_per_formula_unit": {"r²SCAN+rVV10": 0.0, "LDA": 0.0}, "antipolar_shift_near_halfway_A": {"r²SCAN+rVV10": 0.37, "LDA": 0.34}, "r²SCAN+rVV10": {"polarisation_normal_to_the_film_uC_per_cm2": 22.0, "anions'_mean_travel_against_the_cations_A": 0.434, "effective_charge_of_an_anion_over_that_travel_e": -1.9, "images": {"charge_switched_uC_per_cm2": [0.0, 7.0, 14.9, 23.7, 28.6, 34.0, 38.8, 44.4, 54.0, 58.2, 64.1, 70.6, 77.7], "energy_meV_per_formula_unit": [0.0, 6.5, 19.6, 26.2, 23.9, 17.2, 12.7, 18.8, 26.3, 24.3, 16.7, 5.6, 0.0], "largest_force_left_eV_per_A": 0.03}}, "top": {"r²SCAN+rVV10": {"a_b_c_A": [5.459, 5.02, 5.12], "angles_deg": [92.1, 89.7, 90.5], "volume_per_cation_site_A3": 35.06, "by_element": {"Ti": {"coordination": 5.5, "bond_A": 1.964, "bader_charge_e": 2.38}, "Hf": {"coordination": 5.8, "bond_A": 2.093, "bader_charge_e": 2.74}, "O": {"coordination": 2.9, "bond_A": 2.083, "bader_charge_e": -1.36}}, "mean_anion_shifts_from_fluorite_A": {"tetragonal_along_a": 0.478, "polar_along_c": -0.092, "antipolar_along_c": 0.307}, "mean_stress_in_the_plane_GPa": 3.5}, "gap_eV": {"r²SCAN+rVV10": 3.8, "HSE06": 5.1}}}, "across the cation planes": {"motion": "The threefold oxygens go on through a plane of cations, by the Pbcm structure. That moves charge the opposite way to the other two routes.", "barrier_meV_per_formula_unit": {"r²SCAN+rVV10": 189.5, "LDA": 181.2, "HSE06": 222.3}, "polarisation_uC_per_cm2": {"r²SCAN+rVV10": 79.9, "LDA": 77.8}, "steepest_slope_as_a_field_there_and_back_MV_per_cm": {"r²SCAN+rVV10": [16.7, 17.7], "LDA": [17.7, 18.7]}, "reversed_state's_energy_meV_per_formula_unit": {"r²SCAN+rVV10": 6.9, "LDA": 6.8}, "r²SCAN+rVV10": {"polarisation_normal_to_the_film_uC_per_cm2": 45.2, "anions'_mean_travel_against_the_cations_A": 0.831, "effective_charge_of_an_anion_over_that_travel_e": -2.04, "images": {"charge_switched_uC_per_cm2": [0.0, 8.8, 21.9, 38.6, 58.7, 80.8, 104.7, 125.4, 142.2, 154.5, 159.8], "energy_meV_per_formula_unit": [0.0, 8.1, 43.1, 100.5, 162.1, 189.0, 159.3, 91.9, 33.0, 9.7, 6.9], "largest_force_left_eV_per_A": 0.05}}, "top": {"r²SCAN+rVV10": {"a_b_c_A": [5.323, 5.004, 5.029], "angles_deg": [93.4, 92.3, 92.2], "volume_per_cation_site_A3": 33.37, "by_element": {"Ti": {"coordination": 5.2, "bond_A": 1.981, "bader_charge_e": 2.33}, "Hf": {"coordination": 6.1, "bond_A": 2.13, "bader_charge_e": 2.72}, "O": {"coordination": 3.0, "bond_A": 2.107, "bader_charge_e": -1.35}}, "mean_anion_shifts_from_fluorite_A": {"tetragonal_along_a": 0.349, "polar_along_c": 0.63, "antipolar_along_c": 0.631}, "mean_stress_in_the_plane_GPa": 10.8}, "gap_eV": {"r²SCAN+rVV10": 3.33, "HSE06": 4.53}}}}, "easiest_uniform_route": {"r²SCAN+rVV10": "with the layers changing roles", "LDA": "by the tetragonal structure", "HSE06": "with the layers changing roles"}, "lowest_free_path_found": {"search": "PET-MAD relaxed 14 paths, towards 3 reversed states. The one that was kept, by its r²SCAN+rVV10 top, began as the route with the layers changing roles, taken as a moving front. It has 2 high summits in PET-MAD, of which r²SCAN+rVV10 refined 1.", "barrier_meV_per_formula_unit": {"r²SCAN+rVV10": 24.2}, "PET-MAD": {"deepest_well_on_the_way_under_both_polar_states_meV_per_formula_unit": 10}, "r²SCAN+rVV10": {"barrier_eV_per_cell": 0.77, "barrier_over_the_lowest_uniform_one": 0.92, "rows_of_oxygen_at_the_top": {"under a fifth of the way": 0, "on their way": 10, "over four fifths of the way": 6}}, "top": {"r²SCAN+rVV10": {"a_b_c_A": [5.467, 5.014, 5.122], "angles_deg": [92.2, 89.6, 90.4], "volume_per_cation_site_A3": 35.08, "by_element": {"Ti": {"coordination": 5.4, "bond_A": 1.956, "bader_charge_e": 2.37}, "Hf": {"coordination": 5.9, "bond_A": 2.094, "bader_charge_e": 2.74}, "O": {"coordination": 2.9, "bond_A": 2.083, "bader_charge_e": -1.36}}, "mean_anion_shifts_from_fluorite_A": {"tetragonal_along_a": 0.482, "polar_along_c": -0.09, "antipolar_along_c": 0.311}, "mean_stress_in_the_plane_GPa": 3.3}, "gap_eV": {"r²SCAN+rVV10": 3.83, "HSE06": 5.13}}}, "changes": {"from": "HfO2 with Ti on 6.25% of the cation sites, as a (111) film at 0% biaxial strain", "the barrier to uniform reversal by the tetragonal structure, in meV per formula unit": {"r²SCAN+rVV10": -33.3, "LDA": -36.7, "HSE06": -20.7, "methods_agree_on_the_sign": "yes among these, but the polar phase isn't kept in r²SCAN and PBEsol"}, "the barrier to uniform reversal with the layers changing roles, in meV per formula unit": {"r²SCAN+rVV10": -48.6, "LDA": -39.5, "HSE06": -35.2, "methods_agree_on_the_sign": "yes among these, but the polar phase isn't kept in r²SCAN and PBEsol"}, "the barrier to uniform reversal across the cation planes, in meV per formula unit": {"r²SCAN+rVV10": 34.0, "LDA": 27.9, "HSE06": 40.7, "methods_agree_on_the_sign": "yes among these, but the polar phase isn't kept in r²SCAN and PBEsol"}, "the barrier on the lowest free path found, in meV per formula unit": {"r²SCAN+rVV10": -26.9, "methods_agree_on_the_sign": "no among these, but the polar phase isn't kept in r²SCAN and PBEsol", "note": "The two paths lead to different reversed states, by different routes, which the methods can rank differently."}, "the polarisation that reverses by the tetragonal structure, in μC/cm²": {"r²SCAN+rVV10": -12.9, "LDA": -10.6, "methods_agree_on_the_sign": "yes among these, but the polar phase isn't kept in r²SCAN and PBEsol"}, "the polarisation that reverses across the cation planes, in μC/cm²": {"r²SCAN+rVV10": 11.0, "LDA": 10.3, "methods_agree_on_the_sign": "yes among these, but the polar phase isn't kept in r²SCAN and PBEsol"}}, "r²SCAN+rVV10_structure_at_the_top_with_the_layers_changing_roles": {"cell_A": [[10.915, -0.259, -0.125], [0.158, 10.038, -0.125], [0.158, -0.259, 10.236]], "fractional_positions": {"Ti": "0.0293 0.0011 0.0134; 0.2201 0.5015 0.2698", "Hf": "0.0288 0.9957 0.5262; 0.9791 0.2420 0.2623; 0.9823 0.2553 0.7726; 0.0222 0.4943 0.0257; 0.0278 0.4989 0.5163; 0.9771 0.7561 0.2701; 0.9849 0.7563 0.7774; 0.2193 0.9974 0.2650; 0.2313 0.9969 0.7735; 0.2656 0.2621 0.0288; 0.2732 0.2549 0.5189; 0.2238 0.4936 0.7698; 0.2683 0.7485 0.0163; 0.2715 0.7525 0.5189; 0.5206 0.0002 0.0184; 0.5214 0.9927 0.5241; 0.4783 0.2500 0.2713; 0.4754 0.2570 0.7728; 0.5255 0.4977 0.0204; 0.5316 0.4961 0.5210; 0.4750 0.7476 0.2661; 0.4792 0.7499 0.7684; 0.7179 0.9946 0.2716; 0.7247 0.0007 0.7679; 0.7684 0.2515 0.0173; 0.7786 0.2514 0.5180; 0.7276 0.4991 0.2673; 0.7308 0.4953 0.7714; 0.7718 0.7556 0.0194; 0.7772 0.7558 0.5253", "O": "0.1699 0.1083 0.1058; 0.0747 0.1094 0.3640; 0.1798 0.1061 0.6120; 0.0690 0.0990 0.8581; 0.0941 0.3689 0.1624; 0.1768 0.3902 0.4122; 0.0935 0.3715 0.6575; 0.1495 0.3663 0.9086; 0.1760 0.6035 0.1119; 0.0727 0.6040 0.3515; 0.1790 0.6058 0.6101; 0.0761 0.6072 0.8655; 0.0759 0.8861 0.1599; 0.1590 0.8710 0.4093; 0.0985 0.8702 0.6634; 0.1581 0.8749 0.9150; 0.4185 0.1479 0.1046; 0.3220 0.1425 0.3537; 0.4249 0.1437 0.6098; 0.3209 0.1500 0.8614; 0.3344 0.3848 0.1790; 0.4231 0.3621 0.4268; 0.3424 0.3760 0.6682; 0.4013 0.3823 0.9196; 0.4240 0.6470 0.0967; 0.3181 0.6338 0.3488; 0.4278 0.6451 0.6001; 0.3243 0.6456 0.8491; 0.3315 0.8703 0.1660; 0.4099 0.8675 0.4152; 0.3462 0.8782 0.6617; 0.4063 0.8778 0.9124; 0.6718 0.1094 0.1103; 0.5692 0.1048 0.3618; 0.6779 0.1053 0.6048; 0.5717 0.1094 0.8581; 0.5889 0.3747 0.1643; 0.6721 0.3793 0.4155; 0.5926 0.3747 0.6667; 0.6563 0.3730 0.9134; 0.6751 0.6095 0.1082; 0.5716 0.6032 0.3540; 0.6813 0.6070 0.6110; 0.5757 0.6072 0.8583; 0.5792 0.8787 0.1650; 0.6610 0.8728 0.4179; 0.5937 0.8726 0.6651; 0.6619 0.8802 0.9166; 0.9263 0.1318 0.0933; 0.8244 0.1417 0.3495; 0.9281 0.1448 0.6066; 0.8230 0.1505 0.8508; 0.8435 0.3714 0.1638; 0.9226 0.3645 0.4143; 0.8460 0.3779 0.6632; 0.9032 0.3820 0.9127; 0.9226 0.6425 0.1065; 0.8268 0.6416 0.3611; 0.9322 0.6481 0.6080; 0.8273 0.6505 0.8532; 0.8281 0.8640 0.1780; 0.9121 0.8749 0.4214; 0.8480 0.8797 0.6733; 0.9173 0.8805 0.9297"}}, "notes_on_the_results": {"doubts": ["In r²SCAN, the polar phase distorted past our own limits for counting it as that phase, or changed its variant. It ended 0.33 Å rms from the pure polar phase, with 8 atoms over 0.7 Å from its sites, and 41% of the way to the monoclinic phase.", "In PBEsol, the polar phase distorted past our own limits for counting it as that phase, or changed its variant. It ended 0.35 Å rms from the pure polar phase, with 8 atoms over 0.7 Å from its sites, and 41% of the way to the monoclinic phase.", "The structure found as the free path's top lies no higher than an end of its path in HSE06 (-2.7 meV per formula unit), so it's no top there, and isn't given as a barrier.", "The free path's top lies at 0.37 eV a cell in PET-MAD and 0.77 in r²SCAN+rVV10, where an atom has moved 0.17 Å from the path. So the search is a poor guide here, and it wasn't tested that this saddle still joins the two states."]}, "run_times": ["tighter r²SCAN+rVV10 relaxations of the phases in our DFT code, 7 runs (96 atoms): 115 to 365 s each on 8 vCPUs (Intel Xeon).", "one route's r²SCAN+rVV10 relaxations and elastic bands in our DFT code, with starts and steps from PET-MAD, 4 runs (96 atoms): 859 to 2,376 s each on 8 vCPUs (AMD EPYC, Intel Xeon).", "a search for paths with PET-MAD, and its r²SCAN+rVV10 saddles in our DFT code, 2 runs (96 atoms): 876 to 1,909 s each on 16 vCPUs (AMD EPYC, Intel Xeon).", "r²SCAN+rVV10 single points in our DFT code, with a search for lower electronic states and Bader charges (96 atoms): 3,264 s on 8 vCPUs (Intel Xeon).", "the phases, bands and saddle relaxed again in r²SCAN, in our DFT code, with steps from PET-MAD (96 atoms): 1,414 s on 8 vCPUs (Intel Xeon).", "tighter r²SCAN relaxations of the phases in our DFT code (96 atoms): 310 s on 8 vCPUs (Intel Xeon).", "r²SCAN single points in our DFT code, with a search for lower electronic states (96 atoms): 511 s on 8 vCPUs (Intel Xeon).", "the phases, bands and saddle relaxed again in PBEsol, in our DFT code, with steps from PET-MAD (96 atoms): 610 s on 8 vCPUs (Intel Xeon).", "tighter PBEsol relaxations of the phases in our DFT code (96 atoms): 557 s on 8 vCPUs (Intel Xeon).", "PBEsol single points in our DFT code, with a search for lower electronic states (96 atoms): 123 s on 8 vCPUs (AMD EPYC).", "the phases, bands and saddle relaxed again in LDA, in our DFT code, with steps from PET-MAD (96 atoms): 2,475 s on 8 vCPUs (Intel Xeon).", "tighter LDA relaxations of the phases in our DFT code (96 atoms): 516 s on 8 vCPUs (Intel Xeon).", "LDA single points in our DFT code, with a search for lower electronic states (96 atoms): 258 s on 8 vCPUs (AMD EPYC 9755).", "HSE06 single points in our DFT code, with a search for lower electronic states, 2 runs (96 atoms): 88 to 100 s each on one H100.", "r²SCAN+rVV10 single points in our DFT code, with a search for lower electronic states and Berry phases (96 atoms): 6,192 s on 8 vCPUs (Intel Xeon).", "LDA single points in our DFT code, with a search for lower electronic states and Berry phases (96 atoms): 695 s on 8 vCPUs (Intel Xeon)."]}